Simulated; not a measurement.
{"formula": "Y2Ir3CuAl4", "space_group": "P-4m2", "property": "Bader charges", "method": {"name": "r²SCAN, with Bader's analysis of the density", "program": "our DFT code", "known_error": "In our tests on over 100 crystals, our DFT code's and VASP's mean charges of an element differed by 0.01 e in the median, and by about 0.3 e at most, in perchlorates, where our DFT code's match a calculation with all the electrons."}, "notes": ["Sites are numbered by element in the order of the structure's list, and are given only where an element's atoms differ by 0.05 e or more.", "A Bader charge is not an oxidation state: in a salt it's usually smaller, and in an alloy it also counts how the atoms share the space.", "Our own script averages the atoms' charges, and gives any maximum of the density on a bond between two like atoms of a non-metal or metalloid to those atoms.", "Electrons between the atoms, as in an electride, count as an atom's unless the density has a maximum there.", "The values leave out spin–orbit coupling."], "structure": {"cell": {"a": 4.075, "c": 10.619}, "sites": [["Y", "2g", 0, 0.5, 0.2498], ["Ir", "1a", 0, 0, 0], ["Ir", "2g", 0, 0.5, 0.6395], ["Cu", "1b", 0.5, 0.5, 0], ["Al", "1c", 0.5, 0.5, 0.5], ["Al", "1d", 0, 0, 0.5], ["Al", "2g", 0, 0.5, 0.8737]], "relaxed_in": "r²SCAN", "starting_structure": "a calculated one from the Alexandria database"}, "values": {"mean_charges_e": {"Y": 1.81, "Ir": -3.35, "Cu": -0.84, "Al": 1.82}, "charges_of_unlike_sites_e": {"Ir1": -2.83, "Ir2": -3.62, "Al1": 1.93, "Al2": 1.93, "Al3": 1.72}, "mean_basin_volumes_Å3": {"Y": 15.2, "Ir": 33.4, "Cu": 17.7, "Al": 7.0}}, "ground_state": {"method": "r²SCAN", "program": "our DFT code", "energy_above_hull_meV_per_atom": 70, "magnetic_order": "none"}, "run_times": {"this_property": ["Our DFT code, r²SCAN single point with Bader charges (10 atoms, 486 k-points): 38 s on 4 vCPUs (AMD EPYC)."]}}